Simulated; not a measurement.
{"material": "amorphous Nb₄₀Ta₃₀Ti₃₀ oxide", "family": "optical oxide films and glasses", "design": {"base": "Ti", "second": "Nb", "second_percent": 40, "third": "Ta", "third_percent": 30, "fourth": null, "fourth_percent": 0}, "nominal_atomic_percent": {"Nb": 11.94, "O": 70.15, "Ta": 8.96, "Ti": 8.96}, "method": "The learned potential PET-MAD-S 1.6 cooled 6 melts of about 100 atoms (starting temperature 4100 to 4400 K) at 90 to 97 K/ps, with its pressure corrected to DFT's, to 45% of their starting temperature, and then to 300 K in a few ps. r²SCAN+rVV10 then relaxed each glass's atoms and volume at 0 K. Springs kept the hot anions from pairing. So fast a quench leaves more disorder than a real glass has, and the composition may really crystallise or unmix. VASP then calculated the cells in r²SCAN+rVV10 at one k-point, without spin. A cell counts as relaxed if no force is over 0.15 eV/Å. A learned potential proposes how the ions follow a strain or a field, and directions in which it slides are pinned. That can leave one cell's modulus a fifth too high. The moduli are Voigt's averages, an upper bound. Neighbours are counted within 1.32 times the cation's usual distance to its three nearest anions, and their means are over the cations. The mean bond length averages each kind of bond's median. The formation energy is from the elements' crystals and molecules, whose runs had their own cutoff and k-meshes, with no correction. The electrons' responses are plain r²SCAN's. The spectrum is of independent electrons on a finer mesh, with the empty bands raised by HSE06's shift. Tauc's line is fitted where α is 30,000 to 200,000 per cm, and no gap is given where it ends well below the cells' lowest transitions. The index is at 633 nm, from ε∞ in a finite field, with that spectrum's dispersion.", "check_against_measurements": {"summary": "Against measurements on dense films and bulk glasses of oxides and oxynitrides, this method's mean error, and its root-mean-square error in a change, were: density 1% low and 5% (45 cases); Young's modulus 18% low and 21% (29 cases); index 1% high and 3% (34 cases); dielectric constant κ 3% low and 37% (76 cases); Tauc gap 13% low and 23% (31 cases, and 1 with no value). Over amorphous materials of all sorts, they were 1% high and 2% for 50 bond lengths, and 1% high and 13% for 53 coordination numbers. No formation energy or thermal conductivity was compared.", "properties": {"density": {"bar": "met", "least_change_taken_as_resolved": "12%"}, "Young's modulus": {"bar": "missed, with an error in a change of 21% (23% among films), against a bar of 11% and 64% for predicting no change", "least_change_taken_as_resolved": "26%"}, "refractive index": {"bar": "missed, with an error in a change of 4.1% among films, against a bar of 3.5% and 19% for predicting no change", "least_change_taken_as_resolved": "7%"}, "dielectric constant κ": {"bar": "missed, with an error in a change of 37% (45% among films), against a bar of 15% and 90% for predicting no change", "least_change_taken_as_resolved": "57%"}, "Tauc gap": {"bar": "missed, with an error in a change of 23%, against a bar of 9% and 39% for predicting no change", "least_change_taken_as_resolved": "26%"}, "mean bond length": {"bar": "missed, with an error in a change of 2.7% among films, against a bar of 2% and 22% for predicting no change", "least_change_taken_as_resolved": "4%"}, "mean coordination number": {"bar": "missed, with an error in a change of 13% (15% among films), against a bar of 10% and 69% for predicting no change", "least_change_taken_as_resolved": "17%"}}}, "density_g_per_cm3": {"mean": 5.338, "standard_error": 0.092, "cells": 6}, "youngs_modulus_gpa": {"mean": 86.444, "standard_error": 4.588, "cells": 6}, "refractive_index": {"mean": 2.239, "standard_error": 0.019, "cells": 4}, "static_dielectric_constant": {"mean": 23.767, "standard_error": 0.731, "cells": 4}, "tauc_gap_ev": {"mean": 4.252, "standard_error": 0.045, "cells": 4}, "mean_coordination": {"mean": 5.511, "standard_error": 0.044, "cells": 6}, "mean_bond_length_angstrom": {"mean": 1.941, "standard_error": 0.005, "cells": 6}, "formation_energy_ev_per_atom": {"mean": -3.018, "standard_error": 0.003, "cells": 6}, "reuss_lower_bound_on_youngs_modulus_gpa": 67.222, "neighbours": {"Nb": {"O": {"number": 5.528, "median_distance_angstrom": 1.956}}, "O": {"Nb": {"number": 0.941, "median_distance_angstrom": 1.956}, "Ta": {"number": 0.745, "median_distance_angstrom": 1.964}, "Ti": {"number": 0.66, "median_distance_angstrom": 1.894}}, "Ta": {"O": {"number": 5.833, "median_distance_angstrom": 1.964}}, "Ti": {"O": {"number": 5.167, "median_distance_angstrom": 1.894}}}, "spectrum": {"note": "Near and below the gap it includes the defect states that so fast a quench leaves.", "photon_energy_ev": [3.3, 3.8, 4.3, 4.8, 5.3, 5.8, 6.3, 6.8, 7.3], "epsilon_2": [0.0, 0.0, 0.093, 1.516, 4.047, 5.851, 6.202, 5.972, 5.57]}, "notes_on_the_results": {"remarks": ["HSE06's highest filled and lowest empty levels at Γ, which may be a defect's, lie 4.11, 4.44, 4.25, 4.17 eV apart in the cells. It puts the six levels on each side of the gap 1.12 eV further apart, on average, than r²SCAN does.", "Tauc's line is fitted to the cells' mean r²SCAN spectrum of independent electrons, raised by that much, where α is 30,000 to 200,000 cm⁻¹. α first reaches 10,000 cm⁻¹ at 4.35 eV and 100,000 cm⁻¹ at 4.75 eV.", "The cells' own indices are 2.278, 2.185, 2.252, 2.240, and those cells' mean density is 5.397 g/cm³."]}, "run_times": ["melt and quench on the learned potential PET-MAD-S 1.6 (with VASP's single points, to correct its pressure), 6 runs (97 to 104 atoms): 5,485 to 7,950 s each on 4 vCPUs (AMD EPYC).", "r²SCAN+rVV10 relaxation in VASP, 6 runs (97 to 104 atoms): 527 to 4,444 s each on 16 vCPUs (AMD EPYC, Intel Xeon).", "r²SCAN response to a field in VASP, 4 runs (97 to 104 atoms): 2,332 to 4,126 s each on 16 vCPUs (AMD EPYC).", "r²SCAN+rVV10 force constants in VASP, 4 runs (97 to 104 atoms): 652 to 984 s each on 16 vCPUs (AMD EPYC, Intel Xeon).", "r²SCAN+rVV10 elastic constants in VASP, 6 runs (97 to 104 atoms): 1,069 to 1,908 s each on 16 vCPUs (AMD EPYC, Intel Xeon).", "HSE06 levels in VASP, 4 runs (97 to 104 atoms): 215 to 419 s each on 16 vCPUs (AMD EPYC, Intel Xeon).", "r²SCAN optical spectrum in VASP, 4 runs (97 to 104 atoms): 620 to 674 s each on 16 vCPUs (AMD EPYC, Intel Xeon).", "r²SCAN response to a field in VASP (again, by damped steps, as the Born charges had missed their sum rule) (104 atoms): 5,917 s on 16 vCPUs (AMD EPYC)."]}